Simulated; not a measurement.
{"formula": "NiMn2Cl6", "space_group": "C2/m", "property": "Bader charges", "method": {"name": "r²SCAN+U+rVV10 (U = 2.4 eV on Ni and 1.7 eV on Mn), with Bader's analysis of the density", "program": "our DFT code", "known_error": "In our tests on over 100 crystals, our DFT code's and VASP's mean charges of an element differed by 0.01 e in the median, and by about 0.3 e at most, in perchlorates, where our DFT code's match a calculation with all the electrons."}, "notes": ["Sites are numbered by element in the order of the structure's list, and are given only where an element's atoms differ by 0.05 e or more.", "A Bader charge is not an oxidation state: in a salt it's usually smaller, and in an alloy it also counts how the atoms share the space.", "Our own script averages the atoms' charges, and gives any maximum of the density on a bond between two like atoms of a non-metal or metalloid to those atoms.", "The remaining notes are on the crystal's structure and ground state.", "In our tests on five chlorides and bromides, the gap in r²SCAN with a U was up to 1.5 eV too narrow.", "r²SCAN+U+rVV10 can choose the wrong magnetic order, or give one to a crystal that really has none."], "structure": {"cell": {"a": 13.193, "b": 3.604, "c": 8.557, "beta": 104.62}, "sites": [["Ni", "2a", 0, 0, 0], ["Mn", "4i", 0.3336, 0, 0.6707], ["Cl", "4i", 0.0281, 0, 0.29], ["Cl", "4i", 0.3044, 0, 0.3647], ["Cl", "4i", 0.3721, 0, 0.976]], "relaxed_in": "r²SCAN+U+rVV10 (U = 2.4 eV on Ni and 1.7 eV on Mn)", "starting_structure": "a guess, made by putting other elements into another crystal's structure, and relaxing or resizing it with learned potentials"}, "values": {"mean_charges_e": {"Ni": 1.17, "Mn": 1.45, "Cl": -0.68}, "charges_of_unlike_sites_e": {"Cl1": -0.68, "Cl2": -0.72, "Cl3": -0.63}, "mean_basin_volumes_Å3": {"Ni": 10.3, "Mn": 11.1, "Cl": 27.4}}, "ground_state": {"method": "r²SCAN+U+rVV10", "program": "our DFT code", "energy_above_hull_meV_per_atom": 10, "magnetic_order": "antiferromagnetic"}, "run_times": {"this_property": ["Our DFT code, r²SCAN+U+rVV10 single point with Bader charges (18 atoms, 100 k-points, spin-polarised): 32 s on 16 vCPUs (Intel Xeon)."]}}